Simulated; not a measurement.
{"formula": "C13H12AlCl3N2", "space_group": "P-1", "property": "relaxed structure and formation energy", "method": {"name": "r²SCAN+rVV10", "program": "dft", "known_error": "On molecular and organic crystals with hydrogen in our tests, none with a Hubbard U, it put 14 formation energies 0.1 eV per atom below their measured enthalpies, and made volumes 5% too small, on average. Its competing phases and elements may have used any of our builds. Put on one zero, their energies agreed within 0.13 meV per atom in nine of ten, but about one magnetic run in fifty ended in another state."}, "notes": ["The hull is built from a list of measured and predicted phases of these elements, in the same method. Most of those were relaxed by a learned potential and then loosely by DFT, which in a few left the potential's cell as it was.", "The formation energy leaves out zero-point energy, which matters with so much hydrogen, and in our tests those of compounds rich in N–H bonds lay 0.06 to 0.19 eV per atom below their measured enthalpies.", "The cohesive energy is relative to free atoms, and not to free molecules.", "An organic compound can lie far above the hull and still keep, since its bonds change only over high barriers.", "The groups are judged by their atoms' distances, and leave out bonds to metals.", "A label such as N1 counts that element's sites, in the structure's order.", "The formation energy is relative to N₂ molecules, H₂ molecules, fcc Al, graphite and Cl₂ molecules.", "Our list of phases has no other structure of this formula, so none was compared.", "In a crystal of molecules, the gap in r²SCAN+rVV10 was typically 35 to 45% narrower than by G₀W₀ in our tests."], "values": {"formation_energy_eV_per_atom": -0.291, "energy_above_hull_meV_per_atom": 166, "cohesive_energy_eV_per_atom": 4.99, "band_gap_eV": 3.25, "gap_is_direct": true, "least_direct_gap_eV": 3.25, "density_g_per_cm3": 1.52, "volume_Å3_per_atom": 11.64, "magnetic_order": "none", "covalent_groups_of_non_metals_per_formula_unit": {"C13H12N2": 1}, "dimensions_of_bonding": 0, "is_polar": false, "nearest_neighbours_Å": {"N–H": 1.02, "H–C": 1.08, "N–C": 1.32, "C–C": 1.39, "N–Al": 1.87, "Al–Cl": 2.13}, "neighbours": {"N1": "1 H at 1.02 Å and 2 C at 1.34 and 1.42 Å (C–N–C 125°)", "N2": "1 H at 1.02 Å, 1 C at 1.32 Å and 1 Al at 1.87 Å (C–N–Al 137°)", "H1, H2, H3, H5, H6, H7, H9, H10, H11 and H12": "1 C at 1.08 to 1.09 Å", "H4 and H8": "1 N at 1.02 Å, facing 1 Cl at 2.37 to 2.50 Å (N–H···Cl 150 to 154°)", "Al": "1 N at 1.87 Å and 3 Cl (1 at 2.13, 1 at 2.14 and 1 at 2.16 Å) [AlNCl₃ tetrahedron, angles 101 to 113°]", "C1, C5, C6, C7, C8, C9, C10, C11, C12 and C13": "1 H at 1.08 to 1.09 Å and 2 C at 1.39 to 1.40 Å (C–C–C 119 to 120°)", "C2": "3 C (2 at 1.40 and 1 at 1.47 Å)", "C3": "2 N at 1.32 and 1.34 Å and 1 C at 1.47 Å", "C4": "2 C at 1.39 Å and 1 N at 1.42 Å", "Cl1, Cl2 and Cl3": "1 Al at 2.13 to 2.16 Å"}, "lowest_mixture_of_other_formulas": [{"formula": "Al(NH3)2Cl3", "space_group": "Pnma", "share_of_atoms": 0.387, "formation_energy_eV_per_atom": -1.018, "structure_is_from": "the Materials Project"}, {"formula": "C", "share_of_atoms": 0.371}, {"formula": "CH4", "space_group": "I-43m", "share_of_atoms": 0.242, "formation_energy_eV_per_atom": -0.258, "structure_is_from": "the Materials Project"}], "energy_above_that_mixture_meV_per_atom": 166}, "structure": {"cell": {"a": 8.44, "b": 9.888, "c": 9.98, "alpha": 100.83, "beta": 114.31, "gamma": 98.54}, "sites": [["N", "2i", 0.0072, 0.4267, 0.1999], ["N", "2i", 0.2369, 0.494, 0.7987], ["H", "2i", 0.0111, 0.7387, 0.0498], ["H", "2i", 0.0673, 0.0208, 0.3912], ["H", "2i", 0.137, 0.2151, 0.7638], ["H", "2i", 0.1366, 0.4541, 0.2175], ["H", "2i", 0.1699, 0.7319, 0.6925], ["H", "2i", 0.1688, 0.9942, 0.1662], ["H", "2i", 0.288, 0.5878, 0.4509], ["H", "2i", 0.3061, 0.5911, 0.876], ["H", "2i", 0.333, 0.9854, 0.8119], ["H", "2i", 0.3341, 0.1173, 0.0489], ["H", "2i", 0.3817, 0.0417, 0.5739], ["H", "2i", 0.4916, 0.8237, 0.6013], ["Al", "2i", 0.387, 0.4113, 0.7333], ["C", "2i", -0.0006, 0.7929, 0.3186], ["C", "2i", 0.0605, 0.67, 0.334], ["C", "2i", 0.063, 0.4705, 0.7577], ["C", "2i", 0.0841, 0.72, 0.8665], ["C", "2i", 0.0815, 0.7937, -0.0017], ["C", "2i", 0.1149, 0.9259, 0.4045], ["C", "2i", 0.1728, 0.789, 0.7977], ["C", "2i", 0.1713, 0.9368, 0.0636], ["C", "2i", 0.2393, 0.6821, 0.4357], ["C", "2i", 0.2631, 0.9316, 0.8645], ["C", "2i", 0.2632, 0.0058, -0.0023], ["C", "2i", 0.2922, 0.9375, 0.5065], ["C", "2i", 0.354, 0.8157, 0.5218], ["Cl", "2i", 0.2577, 0.313, 0.4936], ["Cl", "2i", 0.3971, 0.4055, 0.2043], ["Cl", "2i", 0.4926, 0.2636, 0.8548]], "relaxed_in": "r²SCAN+rVV10", "before_relaxation": {"source": "a measured one from the Crystallography Open Database", "space_group": "P-1", "cell": {"a": 8.484, "b": 10.038, "c": 10.319, "alpha": 103.04, "beta": 114.03, "gamma": 97.8}, "sites": [["N", "2i", 0.0047, 0.4208, 0.201], ["N", "2i", 0.2389, 0.5, 0.796], ["H", "2i", 0.0358, 0.7481, 0.048], ["H", "2i", 0.0785, 0.001, 0.3899], ["H", "2i", 0.1169, 0.2208, 0.7545], ["H", "2i", 0.1165, 0.4452, 0.2176], ["H", "2i", 0.1633, 0.7485, 0.7106], ["H", "2i", 0.1842, 0.9884, 0.1626], ["H", "2i", 0.2721, 0.5951, 0.4524], ["H", "2i", 0.3011, 0.5765, 0.8732], ["H", "2i", 0.3165, 0.9875, 0.829], ["H", "2i", 0.3255, 0.1063, 0.0546], ["H", "2i", 0.3664, 0.0214, 0.5662], ["H", "2i", 0.4645, 0.8172, 0.597], ["Al", "2i", 0.386, 0.4124, 0.7312], ["C", "2i", 0.0009, 0.7866, 0.317], ["C", "2i", 0.0573, 0.6631, 0.3354], ["C", "2i", 0.0661, 0.4774, 0.7566], ["C", "2i", 0.0891, 0.7264, 0.8703], ["C", "2i", 0.0929, 0.7966, 0.0034], ["C", "2i", 0.1169, 0.9183, 0.4028], ["C", "2i", 0.1694, 0.797, 0.8036], ["C", "2i", 0.1812, 0.939, 0.0711], ["C", "2i", 0.2319, 0.6774, 0.4401], ["C", "2i", 0.2589, 0.9388, 0.8732], ["C", "2i", 0.2642, 0.0091, 0.0069], ["C", "2i", 0.2879, 0.9304, 0.5069], ["C", "2i", 0.3464, 0.8089, 0.5256], ["Cl", "2i", 0.255, 0.3106, 0.4977], ["Cl", "2i", 0.3985, 0.4095, 0.209], ["Cl", "2i", 0.4868, 0.2696, 0.8483]]}}, "measured": ["Measured at 150 K: a = 8.484 Å, b = 10.038 Å, c = 10.319 Å, α = 103.04°, β = 114.03° and γ = 97.80° (Maheswari and Reddy, Organometallics, 2012; COD 4067831). The relaxed volume is 4.6% smaller. In the measured cell, the relaxed fractional coordinates put every atom but H within 0.13 Å of its measured place, and every H within 0.27 Å. A measured place of H is often rough, above all where it was found with X-rays, which hardly see H and put it too near the atom that it is bonded to."], "notes_on_the_results": {"notes": ["DFT reaches this structure both by itself and after a learned potential has taken the relaxation's first steps. No distortion of lower symmetry was looked for, except any that an order of spins or orbitals brings, so the crystal may be unstable against one.", "The strongest bonds, judged by their lengths, form separate AlC₁₃N₂H₁₂Cl₃ groups, and the shortest contact between those is H–Cl at 2.37 Å. Between atoms other than H it is C–C at 3.19 Å.", "No moments survive from a start with parallel spins.", "The band gap is direct, at the zone-boundary point k = (0.5, −0.5, 0). The valence bands are as high at a point near k = (−0.41, 0.24, 0.15), to within 0.01 eV. Here k is in the reciprocal axes of the conventional cell."]}, "run_times": {"relaxation_and_ground_state": ["The learned potential PET-MAD, first guess at the structure, which DFT may not use (62 atoms): 40 s on 4 vCPUs (AMD EPYC).", "r²SCAN+rVV10 single point, 2 runs (62 atoms, 18 k-points, spin-polarised): 22 to 24 s each on 16 vCPUs (Intel Xeon).", "r²SCAN+rVV10 relaxation, 3 runs (62 atoms): from 21 s (60 k-points, 2 steps) to 42 s (18 k-points, 12 steps) on 16 vCPUs (AMD EPYC), summing to 88 s.", "r²SCAN+rVV10 single point with band energies, 2 runs (62 atoms, 18 k-points): 17 s (bands at 38 k-points) and 24 s (bands at 69 k-points) on 16 vCPUs (AMD EPYC).", "Together these used 49 vCPU-minutes."]}}